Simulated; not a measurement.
{"formula": "C16H22Br2N2", "space_group": "P-1", "property": "refractive index and optical absorption", "method": {"name": "r²SCAN+rVV10 by independent particles, moved to HSE06's gap, without excitons, local fields, phonons or spin–orbit coupling", "program": "dft", "known_error": "In our tests on three crystals of molecules or rare-gas atoms the refractive index was 6 to 9% too high, partly because their relaxed cells are denser than the measured ones."}, "notes": ["Local fields, which are strong in a molecule or a molecular ion, would lower the index most along its bonds, and can halve the birefringence.", "The onsets rest on HSE06's gap, which is too narrow in such crystals, and leave out excitons, which lower a real edge and so take back much of that error, or reverse it. In our two tests, that gap lay 0.3 and 0.4 eV above the measured edge of absorption.", "Coordinates of k are in the reciprocal axes of the conventional cell.", "The remaining notes are on the crystal's structure and ground state.", "In a crystal of molecules, the gap in r²SCAN+rVV10 was typically 35 to 45% narrower than by G₀W₀ in our tests."], "caution": "Some of these results are doubtful; see the notes after them.", "values": {"refractive_index_at_long_wavelengths": 1.78, "electronic_permittivity": 3.17, "refractive_index_at_589_nm": 1.83, "refractive_index_at_589_nm_by_polarisation": {"at 41° from b": 1.68, "at 22° from a": 1.9, "at 45° from c": 1.91}, "birefringence_at_long_wavelengths": 0.205, "birefringence_at_589_nm": 0.233, "abbe_number": 18, "onset_of_direct_absorption_at_1_per_μm_eV": 3.51, "onset_above_band_gap_eV": 0.07, "onset_of_direct_absorption_at_10_per_μm_eV": 3.59, "direct_absorption_at_589_nm_per_μm": 0, "efficiency_of_an_ideal_solar_cell_0.5_μm_thick_by_direct_absorption_percent": 1.2}, "structure": {"cell": {"a": 7.348, "b": 7.644, "c": 8.182, "alpha": 94.82, "beta": 115.85, "gamma": 103.79}, "sites": [["C", "2i", 0.0181, 0.2728, 0.0423], ["C", "2i", 0.0442, 0.5627, 0.4493], ["C", "2i", 0.0604, 0.078, 0.2626], ["C", "2i", 0.07, 0.8488, 0.8757], ["C", "2i", 0.2329, 0.318, 0.0982], ["C", "2i", 0.2735, 0.1254, 0.3126], ["C", "2i", 0.2805, 0.5933, 0.5144], ["C", "2i", 0.4147, 0.7116, 0.7105], ["H", "2i", 0.0048, 1.0176, 0.6719], ["H", "2i", 0.0141, 0.6953, 0.4656], ["H", "2i", 0.043, 0.497, 0.7002], ["H", "2i", 0.0823, 0.6708, 0.0673], ["H", "2i", 0.2397, 0.8877, 0.9222], ["H", "2i", 0.3136, 0.4117, 0.0419], ["H", "2i", 0.3126, 0.4606, 0.5138], ["H", "2i", 0.3275, 0.6603, 0.4195], ["H", "2i", 0.3839, 0.0735, 0.4184], ["H", "2i", 0.3896, 0.6431, 0.8137], ["H", "2i", 0.3826, 0.8439, 0.7194], ["N", "2i", 0.3556, 0.2429, 0.2308], ["Br", "2i", 0.4409, 0.2128, 0.785]], "relaxed_in": "r²SCAN+rVV10", "starting_structure": "a measured one from the Crystallography Open Database"}, "ground_state": {"method": "r²SCAN+rVV10", "program": "dft", "energy_above_hull_meV_per_atom": 158, "magnetic_order": "none"}, "notes_on_the_results": {"notes": ["Every transition is moved up by 0.84 eV, which makes the least direct gap 3.51 eV, as in HSE06. The band gap in HSE06 is 3.44 eV, and without phonons nothing is absorbed between the two.", "The transition across r²SCAN+rVV10's least direct gap, at a point near k = (0.07, 0.34, −0.6), is forbidden or nearly so: its Kane energy 2|p|²/m is under 0.01 eV. The first transition at that point whose mean Kane energy is 1 eV or more lies 2.30 eV higher. But absorption is strong just above that gap, so the transition across the least direct gap doesn't describe the edge.", "Some polarisation reaches 1 per μm at 3.51 eV, and at 3.60 eV all of them do, a spread of 0.09 eV. The first polarisation lies at 26° from c and the last at 29° from a, 89° apart.", "Up to 11 eV, the mean ε₂, smoothed by 0.1 eV, has 5 peaks, of which the lowest in energy and the most prominent are 2.2 at 3.7 eV, 1.7 at 4.6 eV, 3.7 at 6.2 eV and 3.1 at 6.8 eV.", "Spin–orbit coupling, which is left out, narrows the band gap by 0.07 eV, and may move the onsets by as much.", "The remaining notes are on the crystal's structure and ground state.", "Its volume ends 6% smaller than in the measured structure from which it began. The calculation leaves out thermal and zero-point expansion."]}, "run_times": {"this_property": ["HSE06 single point with band energies (42 atoms, 3×3×3 k-mesh, bands at 8 k-points): 26 s on 16 vCPUs (AMD EPYC).", "r²SCAN+rVV10 single point with independent-particle optics (42 atoms, 48 k-points, 153 bands, k·p interpolation between the k-points): 28 s on 16 vCPUs (AMD EPYC).", "r²SCAN+rVV10 single point with independent-particle optics (42 atoms, 48 k-points, 1 k-point for the optics, 58 empty bands): 21 s on 16 vCPUs (AMD EPYC).", "Together these used 20 vCPU-minutes."]}}